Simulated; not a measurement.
{"formula": "Ta2N3", "space_group": "Pnma", "property": "relaxed structure and formation energy", "method": {"name": "r²SCAN", "program": "dft", "known_error": "On compounds other than oxides and halides in our tests, it missed measured formation enthalpies by 0.06 eV per atom and volumes by 1.6% on average. Its competing phases and elements may have used one too. Put on one zero, their energies agreed within 0.13 meV per atom in nine of ten, but about one magnetic run in fifty ended in another state."}, "notes": ["A learned potential took the relaxation's first steps, and DFT finished it. No distortion of lower symmetry was looked for, except any that an order of spins or orbitals brings, so the crystal may be unstable against one.", "The values with spin–orbit coupling rest on a further run, with no atom moved. All the others leave it out.", "The hull is built from a list of measured and predicted phases of these elements, in the same method. Most of those were relaxed by a learned potential and then loosely by DFT, which in a few left the potential's cell as it was.", "In our tests the cohesive energies of 22 transition metals missed by 0.4 eV per atom on average, and a compound carries its elements' errors in proportion.", "The states at the Fermi level are averaged over about 0.1 eV.", "A label such as Ta1 counts that element's sites, in the structure's order.", "The formation energy is relative to bcc Ta and N₂ molecules.", "Our list of phases has no other structure of this formula, so none was compared.", "The relaxed crystal is itself among the listed phases, one from the Materials Project."], "values": {"formation_energy_eV_per_atom": -1.236, "energy_above_hull_meV_per_atom": 55, "cohesive_energy_eV_per_atom": 7.29, "band_gap_eV": 0.0, "states_at_fermi_level_per_eV_per_atom": 0.26, "unenhanced_sommerfeld_coefficient_mJ_per_K2_per_mol_of_atoms": 0.61, "density_g_per_cm3": 13.49, "volume_Å3_per_atom": 9.95, "magnetic_order": "none", "formation_energy_with_spin_orbit_eV_per_atom": -1.228, "band_gap_with_spin_orbit_eV": 0.0, "states_at_fermi_level_with_spin_orbit_per_eV_per_atom": 0.26, "dimensions_of_bonding": 3, "is_polar": false, "nearest_neighbours_Å": {"Ta–N": 2.09}, "neighbours": {"Ta1": "7 N at 2.09 to 2.20 Å and 10 Ta at 2.95 to 3.41 Å", "Ta2": "8 N (7 at 2.17 to 2.20 and 1 at 2.59 Å) and 10 Ta at 2.95 to 3.51 Å", "N1": "5 Ta (1 at 2.09, 2 at 2.17 and 2 at 2.20 Å)", "N2": "5 Ta (4 at 2.13 to 2.19 and 1 at 2.59 Å)", "N3": "5 Ta (2 at 2.15, 2 at 2.19 and 1 at 2.20 Å)"}, "lowest_mixture_of_other_formulas": [{"formula": "Ta3N5", "space_group": "Cmcm", "share_of_atoms": 0.8, "formation_energy_eV_per_atom": -1.274, "structure_is_from": "the Materials Project"}, {"formula": "TaN", "space_group": "P-62m", "share_of_atoms": 0.2, "formation_energy_eV_per_atom": -1.359, "structure_is_from": "the Materials Project"}], "energy_above_that_mixture_meV_per_atom": 55}, "structure": {"cell": {"a": 8.19, "b": 2.981, "c": 8.148}, "sites": [["Ta", "4c", 0.021, 0.25, 0.1869], ["Ta", "4c", 0.1938, 0.25, 0.5051], ["N", "4c", 0.121, 0.25, 0.9515], ["N", "4c", 0.2802, 0.25, 0.1998], ["N", "4c", 0.4535, 0.25, 0.8747]], "relaxed_in": "r²SCAN", "before_relaxation": {"source": "a calculated one from the Materials Cloud three-dimensional crystals database, as copied in the data set Massive Atomic Diversity", "space_group": "Pnma", "cell": {"a": 8.16, "b": 2.972, "c": 8.084}, "sites": [["Ta", "4c", 0.0205, 0.25, 0.1871], ["Ta", "4c", 0.1946, 0.25, 0.5046], ["N", "4c", 0.121, 0.25, 0.9503], ["N", "4c", 0.2793, 0.25, 0.2015], ["N", "4c", 0.4539, 0.25, 0.875]]}}, "notes_on_the_results": {"notes": ["Through its 7 N, Ta1 shares faces with 2 Ta, edges with 8 Ta, and corners with 6 Ta. Through its 8 N, Ta2 shares faces with 4 Ta, edges with 6 Ta, and corners with 8 Ta.", "No lower state came from starting with parallel or opposed spins.", "Its electrons could fill whole bands, but these overlap the next by at least 1.35 eV."]}, "run_times": {"relaxation_and_ground_state": ["r²SCAN single point, 2 runs (20 atoms): 13 s (144 k-points, light settings) and 14 s (40 k-points, spin-polarised) on 4 vCPUs (AMD EPYC).", "r²SCAN single point, 9 runs: from 6 s (20 atoms, 144 k-points, spin-polarised, light settings) to 25 s (40 atoms, 72 k-points, spin-polarised, light settings) on 16 vCPUs (AMD EPYC), summing to 1.9 min.", "r²SCAN relaxation (20 atoms, 216 k-points, 6 steps): 12 s on 16 vCPUs (AMD EPYC).", "r²SCAN single point with band energies (20 atoms, 224 k-points, bands at 191 k-points): 14 s on 16 vCPUs (AMD EPYC).", "r²SCAN single point with density of states (20 atoms, 108 k-points, 864-point k-mesh for the density of states): 9 s on 16 vCPUs (AMD EPYC).", "r²SCAN+SOC single point with density of states (20 atoms, 108 k-points, 864-point k-mesh for the density of states): 37 s on 16 vCPUs (AMD EPYC).", "Together these used 51 vCPU-minutes."]}}